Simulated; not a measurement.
{"formula": "ZrC", "space_group": "Fm-3m", "property": "the elastic constants, and the bulk, shear and Young's moduli", "method": {"name": "small strains, starting from the crystal as relaxed in PBE+D3", "program": "our DFT code", "run_in": "PBE+D3", "as_run": ["Our DFT code strained the relaxed crystal, in PBE+D3."], "in_general": "The cell is strained slightly along each independent direction, its atoms are relaxed, and the elastic constants are read from the stresses, in the ground state's own method and magnetic order. The moduli are Hill's means for a dense polycrystal at 0 K. They say how a perfect crystal gives at first, and nothing of when it yields or breaks. Our DFT code, VASP or ABINIT gives the forces and stresses, and our own scripts fit the constants to them. Outside our DFT code they also relax the atoms, and they correct VASP's stress for its cutoff."}, "notes": ["Our DFT code strained the relaxed crystal, in PBE+D3."], "values": {"bulk_modulus_in_GPa": 233, "shear_modulus_in_GPa": 171, "Young's_modulus_in_GPa": 412}, "structure": {"cell": {"a": 4.673}, "sites": [["Zr", "4a", 0, 0, 0], ["C", "4b", 0.5, 0.5, 0.5]], "relaxed_in": "PBE+D3", "starting_structure": "a measured one from the Crystallography Open Database"}, "notes_on_the_results": {"notes": ["Elastic constants in GPa (atoms relaxed under strains of about 2%): C₁₁ = 497, C₁₂ = 102, C₄₄ = 155.", "A polycrystal, by Hill's mean: bulk modulus 233 GPa, shear modulus 171 GPa, Young's modulus 412 GPa, Poisson's ratio 0.21."]}, "run_times": {"this_calculation": ["Our DFT code, PBE+D3 relaxation in a fixed cell for the elastic constants, 2 runs (2 atoms, 25×25×25 k-mesh, 1 step): 4 to 7 s each on 16 vCPUs (AMD EPYC)."]}}